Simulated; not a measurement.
{"formula": "TlSrInTe3", "space_group": "Cmcm", "property": "orbital make-up of the electronic states", "method": {"name": "r²SCAN+rVV10, with Löwdin's projections of the states", "program": "our DFT code", "known_error": "In our tests on 61 crystals, our DFT code and VASP agreed within 0.05 eV on a centre and 1 point on a share nine times in ten, but another choice of orbitals often changes a share by 10 to 60% of itself, and typically moves a centre by 0.1 eV, or by 0.3 for an early metal's d and 0.7 for a metal's p."}, "notes": ["Our DFT code projects the states on free atoms' orbitals, made orthogonal by Löwdin's method, and our own script averages over energy, so counts and shares are approximate.", "A shell's centre is the mean energy of the middle 80% of its filled states, over all its element's atoms, and its marks are the means around their 10% and 90% points. Its count includes its share of the bonds, so a formally empty shell has one too.", "Energies are from the valence-band top, and states are counted down to −17 eV. A shell may have gaps between its marks, so its centre is a mean and needn't be a level. Weight in a distant band can pull a mark far out, and the centre too.", "The shares of the highest filled and the lowest empty state are means over any states that are degenerate with them. Those within 0.3 eV can differ, since a flatter band nearby can outweigh that state.", "The rest of the states lies in shells that aren't named, such as most elements' outer s, or in no orbital, as between the atoms. Most metals' empty p shells aren't projected on, so their neighbours' counts and shares take in part of that weight.", "The empty d shell of Sr is projected on for the shares, and not for the counts.", "The d shell of Sr is wide enough to take in part of the neighbours' states, so its weight in the filled states can be too high.", "These states are calculated without spin–orbit coupling, which would split In 5p, Te 5p and Tl 6p.", "The remaining notes are on the crystal's structure and ground state.", "Without spin–orbit coupling, a narrow gap in r²SCAN+rVV10 of a compound of Sb, Te, Hg or Tl can be too wide as well as too narrow.", "With spin–orbit coupling a gap in r²SCAN+rVV10 is usually too narrow, so it needn't be nearer the real one than the gap without."], "values": {"filled_shells": {"Tl 6s": {"electrons_per_atom": 1.9, "centre_eV": -4.6, "lower_mark_eV": -5.6, "upper_mark_eV": -1.0}, "Tl 6p": {"electrons_per_atom": 1.0, "centre_eV": null, "lower_mark_eV": null, "upper_mark_eV": -0.9}, "In 5s": {"electrons_per_atom": 1.1, "centre_eV": -5.82, "lower_mark_eV": -10.9, "upper_mark_eV": -4.1}, "In 5p": {"electrons_per_atom": 1.9, "centre_eV": null, "lower_mark_eV": null, "upper_mark_eV": -1.4}, "Te 5s": {"electrons_per_atom": 1.8, "centre_eV": -10.29, "lower_mark_eV": -11.2, "upper_mark_eV": -7.3}, "Te 5p": {"electrons_per_atom": 4.6, "centre_eV": -1.6, "lower_mark_eV": -3.9, "upper_mark_eV": -0.5}}, "shares_within_0.3_eV_of_the_valence_band_top_percent": {"Te 5p": 84, "Tl 6s": 8, "Sr 4d": 4, "Tl 6p": 1, "In 5p": 1, "Te 5s": 1, "the rest": 2}, "shares_within_0.3_eV_of_the_conduction_band_bottom_percent": {"In 5s": 33, "Te 5p": 28, "Tl 6p": 15, "In 5p": 10, "Te 5s": 7, "Sr 4d": 2, "Tl 6s": 1, "the rest": 4}, "shares_of_the_highest_filled_state_percent": {"Te 5p": 98, "the rest": 2}, "shares_of_the_lowest_empty_state_percent": {"In 5s": 39, "Te 5p": 25, "Tl 6p": 14, "In 5p": 8, "Te 5s": 6, "Sr 4d": 3, "Tl 6s": 2, "the rest": 4}}, "structure": {"cell": {"a": 4.565, "b": 15.104, "c": 12.595}, "sites": [["Tl", "4c", 0, 0.2463, 0.25], ["Sr", "4a", 0, 0, 0], ["In", "4c", 0, 0.5427, 0.25], ["Te", "4c", 0, 0.9237, 0.25], ["Te", "8f", 0, 0.3518, 0.571]], "relaxed_in": "r²SCAN+rVV10", "starting_structure": "a calculated one from the Open Quantum Materials Database"}, "ground_state": {"method": "r²SCAN+rVV10", "program": "our DFT code", "energy_above_hull_meV_per_atom": 66, "magnetic_order": "none"}, "notes_on_the_results": {"notes": ["Part of Tl 6p lies far down, among the s bands, which pull its lower mark down to −10.5 eV, and can pull its centre too, which comes out at −3.34 eV, so neither is given as a value.", "Part of In 5p lies far down, among the s bands, which pull its lower mark down to −10.5 eV, and can pull its centre too, which comes out at −4.19 eV, so neither is given as a value."]}, "run_times": {"this_property": ["Our DFT code, r²SCAN+rVV10 single point with density of states, 2 runs (12 atoms, 108 k-points, 845-point k-mesh for the density of states): 70 to 80 s each on 16 vCPUs (Intel Xeon).", "Of these, the runs added for the analysis of the shells (methods run: r²SCAN+rVV10) used 21 vCPU-minutes.", "Of these, the runs added for the analysis of the band edges (methods run: r²SCAN+rVV10) used 19 vCPU-minutes.", "A calculation may also rest on runs that weren't added for it."]}}